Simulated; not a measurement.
{"material": "amorphous SiO₂/largely crystalline HfO₂ with an oxide layer of 75% Al and 25% Ba", "family": "dipole layers between amorphous silica and largely crystalline hafnia", "design": {"dopant": "Ba", "codopant": "Al", "share": 75}, "added_cations_1e14_per_cm2": {"Al": 5.44, "Ba": 1.81}, "method": "Learned potentials made this structure. NEP89 quenched the two films, and PET-MAD relaxed them, and then, with every mass set to 25 u, melted the middle of the stack at 5000 K, held it at 3200 K for 4.5 ps, cooled it to 1400 K in 9 ps and then to 100 K, and relaxed it. r²SCAN at 500 eV (PAW, Γ point, dipole correction) then relaxed it for up to 12 steps, towards 0.12 eV/Å. Atoms tagged 0 stayed where the potentials put them, and those tagged 2 moved as one body. The undoped stacks' and crystalline oxides' values were calculated beforehand in the DFT code, with the same PAW files. A threshold shift is the vacuum step of a blank, which is the same stack with a layer of HfO₂, less this stack's.", "check_against_measurements": "This method missed its check: for six elements, differences between mean shifts were 0.32 V off, where 0.25 was allowed and predicting no change gives 0.44. That supports a large change's direction, and not its size. The other quantities are unchecked. Measured with Al alone, in other stacks: +40 mV for each 10¹⁴/cm² (Suarez-Segovia et al., IEEE Electron Device Letters), and +0.12 V for 0.56 nm of its oxide (Zheng et al., IEEE Transactions on Electron Devices, 2022). No measured shift was compared for Ba.", "limits": "There is no silicon channel, gate metal or fixed charge, and the layer was put at the interface by hand. The potentials have no explicit long-range electrostatics. PET-MAD's energies favour large dipoles more than r²SCAN's do, so it probably exaggerates differences between layers. The slab's free faces can set its gap. The melt's height is fixed by an assumed volume for each oxide, which the added thickness mostly repeats.", "note": "This is one small glass. Its step scatters from glass to glass by 0.6 to 1.2 V, depending on the layer, so only the mean of many is a prediction. A state's shares are as the DFT code divides it among the atoms, and another division would give other shares.", "zero_of_the_shifts": "The blank only adds HfO₂ to HfO₂, which should shift nothing, yet its vacuum step lies 0.26 ± 0.05 V from that of the stack with no layer, for an unknown cause. So the zero of these shifts is unsure by about that much, and those from the blank were mostly more negative than the measured ones.", "threshold_shift_of_all_cells_V": {"mean": -0.43, "standard_error": 0.08, "cells": 127, "mean_from_the_stack_with_no_layer": -0.165}, "r2SCAN": {"vacuum_step_hafnia_less_silica_eV": -1.985, "slab_gap_eV": 3.542, "highest_filled_state_shares": {"Si": 0.01, "O": 0.95, "Hf": 0.0, "Al": 0.04, "Ba": 0.0}, "lowest_empty_state_shares": {"Si": 0.0, "O": 0.4, "Hf": 0.6, "Al": 0.0, "Ba": 0.0}, "threshold_shift_V": -0.037, "largest_force_left_eV_per_angstrom": 0.118, "dopants": {"Al": {"effective_coordination_number": 3.84, "oxygen_bond_angstrom": 1.764, "share_of_its_oxygens_on_Si": 0.57, "share_of_its_oxygens_on_Hf": 0.29}, "Ba": {"effective_coordination_number": 7.84, "oxygen_bond_angstrom": 2.905, "share_of_its_oxygens_on_Si": 0.56, "share_of_its_oxygens_on_Hf": 0.56}}, "Si_O_Si_bridges": 39, "oxygens_on_one_Si": 18, "O_O_bonds": 0}, "structure_from_the_learned_potentials": {"cell_angstrom": [10.5, 10.5, 29.0], "elements": "Si O Si O Si O Si Si O O O Si O Si O O O Si O O O O Si O Si O O O O Si O O O O O O Si Si Si Si Si O O O O O Si O O O O O O O O O Si O O O Si Si O O O Si O Si O O Si Si O O Hf Hf O O Hf O Hf O O O O Hf Hf O Hf O Hf O O Hf O O O O O Hf O Hf O O O O Hf O O O O Hf O O Hf O O Hf Hf O O Hf O Hf Hf O Hf O O O Hf O O O Hf O O O O O O Hf Hf O Al O O O Al O O Ba O Al Al O Ba O Al O O O Al", "tags": "0101000011111101111111011001100100101110100001111000001000010100110100101212211221211221122211122111212111112212111122111222121212212212221212221111111111111111111", "positions_angstrom": [[3.743, 9.258, 7.417], [5.116, 4.527, 11.648], [0.996, 9.025, 6.575], [3.934, 2.244, 11.078], [5.669, 6.847, 7.583], [3.729, 0.395, 7.63], [1.188, 6.043, 6.256], [9.689, 3.949, 6.024], [8.529, 5.097, 16.385], [1.842, 4.9, 12.338], [7.009, 4.724, 13.452], [7.678, 1.548, 10.234], [9.996, 4.049, 13.242], [1.703, 5.221, 10.782], [6.398, 7.084, 9.008], [4.954, 9.267, 14.131], [1.645, 6.814, 10.418], [4.662, 9.896, 15.624], [0.282, 4.641, 10.085], [0.596, 10.47, 10.539], [5.356, 6.803, 12.908], [9.336, 9.785, 12.397], [3.985, 4.706, 6.377], [5.814, 4.753, 16.341], [1.811, 10.379, 16.401], [5.349, 4.508, 5.451], [6.988, 3.467, 7.285], [9.379, 2.003, 10.553], [5.551, 2.375, 13.173], [10.188, 5.199, 8.69], [9.614, 4.097, 7.652], [8.335, 8.257, 10.432], [8.946, 6.193, 8.974], [3.477, 3.138, 6.616], [0.482, 1.328, 12.769], [4.702, 2.614, 8.697], [6.225, 5.513, 12.303], [5.999, 8.087, 13.699], [3.26, 2.837, 9.732], [4.295, 1.884, 7.313], [8.027, 9.337, 11.59], [2.595, 9.152, 6.267], [4.532, 5.652, 7.627], [8.241, 4.316, 5.319], [0.747, 9.041, 8.186], [2.844, 4.392, 9.889], [0.37, 10.333, 12.197], [7.067, 8.765, 12.73], [1.151, 9.235, 13.046], [8.18, 1.117, 6.281], [0.695, 7.567, 5.909], [9.844, 1.242, 8.29], [0.072, 10.287, 6.087], [0.232, 5.026, 5.438], [1.742, 2.069, 9.458], [2.716, 5.594, 5.852], [6.854, 4.629, 6.134], [5.634, 1.477, 6.5], [7.288, 1.22, 8.692], [7.383, 0.137, 10.924], [9.772, 1.103, 6.639], [7.28, 4.045, 16.348], [5.046, 8.304, 7.08], [3.22, 8.6, 8.81], [7.297, 5.999, 11.175], [7.748, 6.845, 9.879], [6.85, 6.189, 6.643], [0.263, 1.331, 9.649], [0.929, 5.877, 7.867], [10.278, 2.436, 5.84], [5.288, 2.9, 11.698], [7.044, 1.832, 7.195], [4.808, 10.121, 18.467], [3.091, 3.051, 21.668], [5.581, 1.394, 18.014], [1.842, 6.543, 23.255], [5.945, 4.798, 23.678], [6.829, 6.507, 18.019], [3.112, 10.052, 19.593], [0.695, 4.794, 23.681], [1.842, 3.046, 23.255], [1.56, 6.684, 17.778], [8.34, 3.045, 21.669], [4.241, 1.348, 20.047], [6.605, 7.44, 15.038], [9.754, 8.293, 22.15], [7.092, 3.046, 23.255], [7.525, 8.946, 17.469], [2.944, 2.998, 19.589], [0.698, 8.294, 23.675], [4.504, 8.298, 22.15], [5.619, 10.047, 21.865], [4.138, 4.795, 20.043], [5.548, 4.816, 18.433], [1.026, 4.607, 15.72], [0.697, 1.296, 23.678], [8.339, 6.549, 21.668], [9.546, 1.374, 20.01], [2.116, 9.686, 17.874], [5.567, 8.178, 18.305], [3.138, 4.799, 23.627], [8.193, 6.537, 19.592], [0.368, 6.542, 21.865], [0.874, 1.155, 16.679], [4.214, 8.207, 19.959], [9.554, 6.797, 17.89], [8.248, 9.906, 19.452], [9.56, 8.25, 19.977], [0.37, 3.046, 21.864], [3.088, 10.045, 21.667], [1.726, 8.252, 19.858], [9.755, 4.794, 22.152], [1.75, 4.512, 18.953], [7.079, 3.268, 17.854], [0.252, 4.924, 17.446], [7.473, 2.779, 15.408], [8.389, 1.299, 23.626], [1.841, 10.044, 23.252], [0.461, 8.351, 18.336], [1.153, 6.674, 14.214], [4.368, 3.046, 18.096], [9.755, 1.296, 22.151], [5.946, 1.296, 23.68], [7.09, 6.547, 23.254], [8.427, 3.126, 19.516], [3.139, 8.296, 23.625], [2.788, 6.466, 19.467], [3.139, 1.298, 23.62], [6.987, 8.321, 19.875], [8.386, 4.797, 23.623], [4.504, 4.797, 22.151], [9.501, 4.866, 19.95], [8.39, 8.296, 23.627], [8.339, 10.047, 21.669], [8.103, 7.27, 16.295], [5.618, 3.046, 21.866], [3.089, 6.546, 21.668], [5.947, 8.299, 23.677], [7.148, 1.124, 19.186], [0.366, 10.045, 21.865], [4.287, 6.436, 18.099], [4.507, 1.296, 22.149], [7.093, 10.046, 23.256], [5.618, 6.548, 21.863], [0.487, 8.231, 14.364], [1.754, 1.372, 19.319], [6.985, 4.778, 19.855], [8.292, 1.885, 13.107], [1.689, 8.095, 9.295], [9.877, 10.164, 18.196], [5.733, 0.518, 16.18], [3.513, 6.277, 15.425], [3.214, 0.163, 15.653], [0.186, 1.346, 18.4], [9.756, 2.546, 12.496], [9.929, 3.013, 18.06], [8.807, 0.422, 15.238], [4.6, 8.534, 16.516], [7.1, 2.985, 13.709], [6.689, 2.672, 10.813], [0.996, 9.11, 15.826], [9.315, 8.131, 15.034], [0.787, 5.006, 13.826]]}, "structure_after_r2SCAN": {"cell_angstrom": [10.5, 10.5, 29.0], "elements": "Si O Si O Si O Si Si O O O Si O Si O O O Si O O O O Si O Si O O O O Si O O O O O O Si Si Si Si Si O O O O O Si O O O O O O O O O Si O O O Si Si O O O Si O Si O O Si Si O O Hf Hf O O Hf O Hf O O O O Hf Hf O Hf O Hf O O Hf O O O O O Hf O Hf O O O O Hf O O O O Hf O O Hf O O Hf Hf O O Hf O Hf Hf O Hf O O O Hf O O O Hf O O O O O O Hf Hf O Al O O O Al O O Ba O Al Al O Ba O Al O O O Al", "tags": "0101000011111101111111011001100100101110100001111000001000010100110100101212211221211221122211122111212111112212111122111222121212212212221212221111111111111111111", "positions_angstrom": [[3.743, 9.258, 7.417], [5.163, 4.534, 11.591], [0.996, 9.025, 6.575], [3.927, 2.279, 11.068], [5.669, 6.847, 7.583], [3.729, 0.395, 7.63], [1.188, 6.043, 6.256], [9.689, 3.949, 6.024], [8.749, 5.129, 16.176], [1.949, 4.85, 12.262], [7.081, 4.683, 13.368], [7.722, 1.562, 10.219], [10.077, 4.077, 13.185], [1.744, 5.22, 10.725], [6.398, 7.084, 9.008], [5.129, 9.313, 13.937], [1.652, 6.817, 10.406], [4.813, 9.962, 15.408], [0.307, 4.633, 10.071], [0.686, 10.524, 10.466], [5.45, 6.798, 12.85], [9.474, 9.794, 12.297], [3.985, 4.706, 6.377], [6.043, 4.797, 16.14], [1.991, 10.434, 16.166], [5.349, 4.508, 5.451], [6.988, 3.467, 7.285], [9.432, 2.044, 10.515], [5.582, 2.374, 13.132], [10.188, 5.199, 8.69], [9.614, 4.097, 7.652], [8.399, 8.284, 10.333], [8.946, 6.193, 8.974], [3.477, 3.138, 6.616], [0.554, 1.363, 12.717], [4.702, 2.614, 8.697], [6.294, 5.496, 12.238], [6.138, 8.084, 13.59], [3.282, 2.862, 9.704], [4.295, 1.884, 7.313], [8.153, 9.348, 11.511], [2.595, 9.152, 6.267], [4.532, 5.652, 7.627], [8.241, 4.316, 5.319], [0.747, 9.041, 8.186], [2.881, 4.422, 9.812], [0.494, 10.379, 12.112], [7.259, 8.699, 12.656], [1.32, 9.283, 12.914], [8.18, 1.117, 6.281], [0.695, 7.567, 5.909], [9.844, 1.242, 8.29], [0.072, 10.287, 6.087], [0.232, 5.026, 5.438], [1.768, 2.118, 9.398], [2.716, 5.594, 5.852], [6.854, 4.629, 6.134], [5.634, 1.477, 6.5], [7.288, 1.22, 8.692], [7.455, 0.146, 10.908], [9.772, 1.103, 6.639], [7.501, 4.081, 16.14], [5.046, 8.304, 7.08], [3.22, 8.6, 8.81], [7.372, 6.01, 11.144], [7.766, 6.872, 9.846], [6.85, 6.189, 6.643], [0.3, 1.378, 9.605], [0.929, 5.877, 7.867], [10.278, 2.436, 5.84], [5.308, 2.902, 11.657], [7.044, 1.832, 7.195], [5.08, 10.178, 18.281], [3.356, 3.112, 21.423], [5.81, 1.459, 17.806], [2.107, 6.604, 23.009], [6.21, 4.859, 23.433], [7.065, 6.562, 17.808], [3.356, 10.115, 19.347], [0.96, 4.855, 23.436], [2.108, 3.106, 23.009], [1.801, 6.737, 17.563], [8.605, 3.106, 21.424], [4.515, 1.429, 19.8], [6.733, 7.462, 14.946], [10.019, 8.354, 21.905], [7.357, 3.107, 23.01], [7.768, 9.007, 17.243], [3.193, 3.064, 19.349], [0.963, 8.355, 23.43], [4.77, 8.358, 21.905], [5.884, 10.108, 21.62], [4.393, 4.855, 19.811], [5.802, 4.878, 18.224], [1.208, 4.62, 15.57], [0.962, 1.357, 23.432], [8.604, 6.61, 21.423], [9.815, 1.435, 19.779], [2.364, 9.766, 17.634], [5.794, 8.235, 18.051], [3.403, 4.86, 23.381], [8.438, 6.6, 19.362], [0.633, 6.603, 21.62], [1.076, 1.218, 16.452], [4.467, 8.25, 19.713], [9.786, 6.86, 17.656], [8.486, 9.945, 19.204], [9.817, 8.306, 19.737], [0.635, 3.107, 21.619], [3.354, 10.106, 21.422], [1.986, 8.335, 19.614], [10.02, 4.855, 21.906], [2.004, 4.578, 18.746], [7.315, 3.343, 17.667], [0.473, 4.983, 17.292], [7.651, 2.764, 15.272], [8.654, 1.36, 23.381], [2.106, 10.105, 23.006], [0.714, 8.412, 18.087], [1.322, 6.683, 14.088], [4.603, 3.113, 17.86], [10.02, 1.357, 21.906], [6.212, 1.357, 23.435], [7.356, 6.608, 23.008], [8.677, 3.175, 19.286], [3.404, 8.357, 23.38], [3.046, 6.539, 19.233], [3.404, 1.358, 23.374], [7.23, 8.376, 19.642], [8.651, 4.858, 23.378], [4.77, 4.858, 21.906], [9.769, 4.932, 19.69], [8.655, 8.357, 23.381], [8.604, 10.108, 21.424], [8.322, 7.285, 16.086], [5.883, 3.107, 21.621], [3.354, 6.607, 21.423], [6.212, 8.36, 23.432], [7.423, 1.18, 18.923], [0.631, 10.106, 21.62], [4.527, 6.486, 17.861], [4.772, 1.357, 21.904], [7.358, 10.107, 23.01], [5.883, 6.609, 21.618], [0.668, 8.242, 14.194], [2.012, 1.431, 19.081], [7.242, 4.845, 19.653], [8.363, 1.88, 12.966], [1.692, 8.097, 9.287], [10.121, 10.225, 17.97], [5.876, 0.582, 15.975], [3.704, 6.241, 15.249], [3.358, 0.204, 15.36], [0.428, 1.403, 18.178], [9.83, 2.586, 12.424], [10.172, 3.063, 17.853], [9.027, 0.425, 15.095], [4.742, 8.622, 16.329], [7.163, 2.94, 13.6], [6.713, 2.675, 10.785], [1.133, 9.145, 15.673], [9.487, 8.139, 14.802], [0.909, 5.009, 13.729]]}, "run_times": ["melt and quench of 2 cells with the learned potential PET-MAD, 64 runs (163 atoms): 2,420 to 5,878 s each on 4 vCPUs (AMD EPYC, Intel Xeon).", "r²SCAN relaxation, 127 runs (163 atoms): 106 to 1,000 s each on 16 vCPUs (AMD EPYC, Intel Xeon).", "HSE06 single point, 4 runs (163 atoms): 404 to 1,352 s each on 16 vCPUs (AMD EPYC, Intel Xeon)."]}